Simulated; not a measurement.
{"formula": "MgCoF5", "space_group": "C2/c", "property": "refractive index and optical absorption", "method": {"name": "r²SCAN+U by independent particles, moved to HSE06's gap, without excitons, local fields, phonons or spin–orbit coupling", "program": "dft", "known_error": "We have no test on magnets, and in our tests on 54 other crystals with direct gaps over 1.2 eV, it missed the refractive index measured below the gap by 3% on average."}, "notes": ["In a magnet one shift for all transitions is crude, and those within an ion's own shell, which colour many such crystals, are missing.", "The onsets share the error of HSE06's gap. In our tests on 44 magnetic insulators of 3d metals, HSE06 missed the measured gap, mostly an edge of absorption, by 0.7 eV on average, and was usually too wide.", "The remaining notes are on the crystal's structure and ground state.", "In our tests on five chlorides and bromides, the gap in r²SCAN with a U was up to 1.5 eV too narrow. We have tested no fluoride, whose gap may be several eV too narrow.", "r²SCAN+U can choose the wrong magnetic order, or give one to a crystal that really has none."], "structure": {"cell": {"a": 8.385, "b": 6.11, "c": 7.275, "beta": 116.06}, "sites": [["Mg", "4e", 0, 0.4682, 0.25], ["Co", "4a", 0, 0, 0], ["F", "4e", 0, 0.1259, 0.25], ["F", "8f", 0.0223, 0.3072, 0.955], ["F", "8f", 0.2413, 0.0366, 0.6326]], "relaxed_in": "r²SCAN+U (U = 2.3 eV on Co)", "starting_structure": "a calculated one from the Materials Project"}, "values": {"refractive_index_at_long_wavelengths": 1.52, "electronic_permittivity": 2.32, "refractive_index_at_589_nm": 1.55, "refractive_index_at_589_nm_by_polarisation": {"at 3° from c": 1.48, "along b": 1.53, "nearly perpendicular to the bc plane": 1.62}, "birefringence_at_long_wavelengths": 0.119, "birefringence_at_589_nm": 0.138, "abbe_number": 30, "onset_of_direct_absorption_at_1_per_μm_eV": 4.57, "onset_above_band_gap_eV": 0.35, "onset_of_direct_absorption_at_10_per_μm_eV": 4.99, "direct_absorption_at_589_nm_per_μm": 0, "efficiency_of_an_ideal_solar_cell_0.5_μm_thick_by_direct_absorption_percent": 0.0}, "ground_state": {"method": "r²SCAN+U", "program": "dft", "energy_above_hull_meV_per_atom": 37, "magnetic_order": "antiferromagnetic"}, "notes_on_the_results": {"notes": ["Every transition is moved up by 1.68 eV, which makes the least direct gap 4.23 eV, as in HSE06. That is also its band gap, to within 0.02 eV.", "The transition across r²SCAN+U's least direct gap is forbidden or nearly so: its Kane energy 2|p|²/m is under 0.01 eV. No transition at that point up to 3.0 eV higher has a mean Kane energy of 1 eV.", "Direct absorption that is under 1 per μm, but can still matter in a thick piece, begins at the least direct gap of 4.23 eV.", "Some polarisation reaches 1 per μm at 4.30 eV, and at 4.86 eV all of them do, a spread of 0.56 eV. The first polarisation lies at 6° from b and the last at 15° from c, 74° apart. In between, the strongest absorption falls back to 0.49 per μm, at 4.50 eV.", "Up to 11 eV, the mean ε₂, smoothed, has peaks of 2.1 at 5.3 eV, 1.3 at 8.3 eV and 1.0 at 9.0 eV."]}, "run_times": {"this_property": ["HSE06 single point with band energies (28 atoms, 24 k-points, bands at 4 k-points, spin-polarised): 1.7 min on 16 vCPUs (Intel Xeon).", "r²SCAN+U single point with independent-particle optics, 2 runs (28 atoms, 144 k-points, spin-polarised): 3.0 min (1 k-point for the optics, 62 empty bands) and 41 min (96 empty bands) on 16 vCPUs (AMD EPYC).", "Together these used 12 vCPU-hours."]}}